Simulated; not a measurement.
{"formula": "Si3N4", "space_group": "P31c", "property": "a dopant's or impurity's charge states, levels and formation energy", "of": {"defect": "Rh on Si's site", "site": ["Si", "6c", 0.082, 0.5124, 0]}, "series": ["Guests on Si's site in Si3N4 (P31c)", "Rh on Si's site in different crystals"], "results": {"r²SCAN": {"method": {"name": "r²SCAN supercell at one k-point, searched from several starting structures in PBEsol, corrected for its size, and set against HSE06's band edges, with the energies of the states that are stable or nearly so from a larger supercell of 168 atoms", "program": "VASP 6.6.1 for the supercells and the alignment of the band edges, and our DFT code for the host's permittivities, gap in HSE06 and competing phases, with our own scripts for the search, the relaxations and the size correction", "known_error": "As it's run here, against 33 measured levels of 4d and 5d metals on a site (21 in Si or Ge), this method was 0.18 eV off on average, or 14% of the gap (35% at worst), and mostly too high, where guessing mid-gap is 26% off. Any that it didn't find in the gap (5) count as at its edge. That passed our mark. The tests of the method as it's run here weren't blind: the calculation, and our rules for which values count, were refined after results on those cases had been seen, though nothing was fitted to them. Formation energies were checked only for 8 interstitial 3d metals in Si, and were 0.43 eV (16%) from measured ones on average, and mostly too low.", "formation_energies": "They are VASP's, all lowered by 0.07 eV, which is our DFT code's difference from it on single points at a charge of −1, each with its own elements. That is because VASP's PAW files here are lighter. At a charge of −5 the shifted energy still lies about 0.13 eV above our DFT code's."}, "values": {"host_band_gap_in_HSE06_eV": 6.13, "stable_charges": null, "transition_levels": [{"charges": "+1/0", "above_valence_band_eV": 1.82, "below_conduction_band_eV": 4.31}, {"charges": "0/-1", "above_valence_band_eV": 2.89, "below_conduction_band_eV": 3.25}, {"charges": "-1/-2", "above_valence_band_eV": 4.12, "below_conduction_band_eV": 2.01}, {"charges": "-2/-3", "above_valence_band_eV": null, "below_conduction_band_eV": null}, {"charges": "-3/-4", "above_valence_band_eV": null, "below_conduction_band_eV": null}, {"charges": "-4/-5", "above_valence_band_eV": 5.78, "below_conduction_band_eV": 0.35}], "formation_energy_with_fermi_level_at_valence_band_top_eV": {"+1": 3.84, "0": 5.66, "-1": 8.55, "-2": 12.67, "-3": null, "-4": 22.69, "-5": 28.47}, "formation_energy_with_fermi_level_in_mid_gap_eV": 5.48, "growth_for_these_energies": {"favours_the_defect": "most", "chemical_potentials_from_elements_at_0_K_eV": {"Rh": -0.37, "Si": -1.6}, "in_equilibrium_with": ["N₂ gas at 1000 K and 1 bar", "solid Rh₃Si₂ from the Materials Project"]}, "unpaired_electrons": {"+1": 0, "0": 1, "-1": null, "-2": null, "-3": 0, "-4": 1, "-5": 0}, "capture_of_a_carrier": {"charge_before": 0, "captures": "electron", "zero_phonon_line_eV": 3.25, "relaxation_energy_eV": 0.69, "mean_phonon_energy_meV": 99, "huang_rhys_factor": 6.9, "classical_barrier_to_nonradiative_capture_eV": 2.39, "emission_peak_if_radiative_eV": 2.56, "emission_width_at_300_K_eV": 0.63}}, "bader_charges": {"method": "Bader's partition of r²SCAN's density in our DFT code, on VASP's structures and spins, in units of e. They are usually much smaller than formal charges.", "by_the_cell's_charge": {"+1": {"guest": 1.34, "atom_that_it_replaces": 3.21, "nearest_neighbours": [{"element": "N", "count": 4, "mean_charge": -1.83, "in_the_perfect_crystal": -2.41}]}, "0": {"guest": 1.21, "atom_that_it_replaces": 3.21, "nearest_neighbours": [{"element": "N", "count": 4, "mean_charge": -1.96, "in_the_perfect_crystal": -2.41}]}, "−1": {"guest": 1.03, "atom_that_it_replaces": 3.21, "nearest_neighbours": [{"element": "N", "count": 5, "mean_charge": -2.13, "in_the_perfect_crystal": -2.41}]}, "−2": {"guest": 0.72, "atom_that_it_replaces": 3.21, "nearest_neighbours": [{"element": "N", "count": 5, "mean_charge": -2.2, "in_the_perfect_crystal": -2.41}]}, "−4": {"guest": -0.1, "atom_that_it_replaces": 3.21, "nearest_neighbours": [{"element": "Si", "count": 2, "mean_charge": 3.0, "in_the_perfect_crystal": 3.21}, {"element": "N", "count": 4, "mean_charge": -2.25, "in_the_perfect_crystal": -2.41}]}, "−5": {"guest": -0.67, "atom_that_it_replaces": 3.21, "nearest_neighbours": [{"element": "Si", "count": 2, "mean_charge": 2.97, "in_the_perfect_crystal": 3.21}, {"element": "N", "count": 4, "mean_charge": -2.27, "in_the_perfect_crystal": -2.41}]}}}, "second_code": {"method": "Our DFT code repeated the stable states in r²SCAN as single points on VASP's structures and spins, with its own PAW files and its own energies of the elements. It then searched each for a lower electronic state, with the spin free and the atoms held. The structures, the band edges, any change in a larger supercell and any hydrogen-like estimate are taken from the first calculation, so those aren't checked.", "levels_above_valence_band": {"(+1/0)": {"VASP_eV": 1.82, "dft_eV": 1.84, "difference_as_percent_of_the_gap": 0.2}, "(0/−1)": {"VASP_eV": 2.89, "dft_eV": 2.87, "difference_as_percent_of_the_gap": -0.2}, "(−1/−2)": {"VASP_eV": 4.12, "dft_eV": 4.09, "difference_as_percent_of_the_gap": -0.5}, "(−4/−5)": {"VASP_eV": 5.78, "dft_eV": 5.73, "difference_as_percent_of_the_gap": -0.8}}, "formation_energy_from_the_elements_in_mid_gap": {"VASP_eV": 6.78, "dft_eV": 6.71, "difference_as_percent": -1.0}, "search_by_charge": {"+1": "It found no state more than 0.05 eV lower.", "0": "It found no state more than 0.05 eV lower.", "−1": "It found no state more than 0.05 eV lower.", "−2": "It found no state more than 0.05 eV lower.", "−4": "It found no state more than 0.05 eV lower.", "−5": "It found no state more than 0.05 eV lower."}}, "g0w0": {"method": "Our DFT code ran G₀W₀ from r²SCAN, without spin–orbit coupling, on the host's own cell, with a k-mesh of 3×2×2, and on the defect's closed shells, with the supercell's 84 sites and one k-point. A closed shell's quasiparticle gives the level with the atoms held, and our own code corrects that for the cell's size, taking its charge as a point. VASP's energy of the relaxation that follows is added where an electron leaves, and subtracted where one arrives. A level that takes several electrons at once is the mean of its steps. These levels weren't converged in the cell's size or checked against measurements, and a d or f level can depend strongly on the functional from which G₀W₀ starts.", "host's_gap_eV": 6.94, "levels": {"(+1/0)": {"r²SCAN's_level_as_percent_of_HSE06's_gap": 30, "G₀W₀'s_level_above_its_valence_band_eV": 1.93, "as_percent_of_its_gap": 28, "steps": [{"from_charge": 1, "to_charge": 0, "G₀W₀'s_level_with_the_atoms_held_eV": 2.62, "r²SCAN's_relaxation_energy_eV": 0.69}]}, "(−4/−5)": {"r²SCAN's_level_as_percent_of_HSE06's_gap": 94, "G₀W₀'s_level_above_its_valence_band_eV": 6.17, "as_percent_of_its_gap": 89, "steps": [{"from_charge": -5, "to_charge": -4, "G₀W₀'s_level_with_the_atoms_held_eV": 5.34, "r²SCAN's_relaxation_energy_eV": 0.95, "change_in_a_larger_supercell_eV": -0.13}]}}}}, "HSE06": {"method": {"name": "HSE06 supercell at one k-point, with the atoms relaxed from where r²SCAN left them after a search in PBEsol, and also from where the other hybrid did, and corrected for its size, with r²SCAN's changes of energy in a larger supercell of 168 atoms", "program": "Our DFT code, after the semilocal runs in VASP 6.6.1, with our own scripts for the search, the relaxations and the size correction", "known_error": "As it's run here, against 33 measured levels of 4d and 5d metals on a site (21 in Si or Ge), this method was 0.12 eV off on average, or 10% of the gap (32% at worst), and mostly too high, where guessing mid-gap is 26% off. Any that it didn't find in the gap (6) count as at its edge. That passed our mark. The tests of the method as it's run here weren't blind: the calculation, and our rules for which values count, were refined after results on those cases had been seen, though nothing was fitted to them."}, "values": {"host_band_gap_eV": 6.13, "stable_charges": null, "transition_levels": [{"charges": "+1/0", "above_valence_band_eV": 1.55, "below_conduction_band_eV": 4.58}, {"charges": "0/-1", "above_valence_band_eV": 2.62, "below_conduction_band_eV": 3.51}, {"charges": "-1/-2", "above_valence_band_eV": 3.9, "below_conduction_band_eV": 2.23}, {"charges": "-2/-4", "above_valence_band_eV": null, "below_conduction_band_eV": null}, {"charges": "-4/-5", "above_valence_band_eV": 5.66, "below_conduction_band_eV": 0.48}], "capture_of_a_carrier": {"charge_before": 0, "captures": "electron", "zero_phonon_line_eV": 3.51, "relaxation_energy_eV": 0.79, "mean_phonon_energy_meV": 103, "huang_rhys_factor": 7.7, "classical_barrier_to_nonradiative_capture_eV": 2.34, "emission_peak_if_radiative_eV": 2.72, "emission_width_at_300_K_eV": 0.69}}}, "DD-RSH-CAM": {"method": {"name": "DD-RSH-CAM supercell at one k-point, with the atoms relaxed from where r²SCAN left them after a search in PBEsol, and also from where the other hybrid did, and corrected for its size, with r²SCAN's changes of energy in a larger supercell of 168 atoms", "program": "Our DFT code, after the semilocal runs in VASP 6.6.1, with our own scripts for the search, the relaxations and the size correction", "known_error": "As it's run here, against 31 measured levels of 4d and 5d metals on a site (21 in Si or Ge), this method was 0.17 eV off on average, or 13% of the gap (32% at worst), and mostly too high, where guessing mid-gap is 25% off. Any that it didn't find in the gap (6) count as at its edge. That passed our mark. It gave no value for 2 more. The tests of the method as it's run here weren't blind: the calculation, and our rules for which values count, were refined after results on those cases had been seen, though nothing was fitted to them."}, "values": {"host_band_gap_eV": 7.26, "stable_charges": null, "transition_levels": [{"charges": "+1/0", "above_valence_band_eV": 1.96, "below_conduction_band_eV": 5.3}, {"charges": "0/-1", "above_valence_band_eV": 3.01, "below_conduction_band_eV": 4.25}, {"charges": "-1/-2", "above_valence_band_eV": 4.23, "below_conduction_band_eV": 3.03}, {"charges": "-2/-4", "above_valence_band_eV": null, "below_conduction_band_eV": null}, {"charges": "-4/-5", "above_valence_band_eV": 6.64, "below_conduction_band_eV": 0.62}], "capture_of_a_carrier": {"charge_before": -2, "captures": "hole", "zero_phonon_line_eV": 4.23, "relaxation_energy_eV": 1.01, "mean_phonon_energy_meV": 84, "huang_rhys_factor": 12.1, "classical_barrier_to_nonradiative_capture_eV": 2.56, "emission_peak_if_radiative_eV": 3.22, "emission_width_at_300_K_eV": 0.71}}}}, "formation_energy_from_the_elements_in_mid_gap": {"about": "The guest comes from its element at 0 K, and any atom that it replaces returns to its own, so no compound limits their chemical potentials. The Fermi level is in the middle of HSE06's gap, and each method has its own lowest charge there. The elements have r²SCAN's structures and magnetic orders in each method, but for weak moments and moves worth under 0.05 eV, and any change that r²SCAN found in a larger supercell is added in each. Unless it's noted otherwise, the r²SCAN and rev-vdW-DF2 values are VASP's, shifted by our DFT code's difference from it on single points in r²SCAN. The HSE06 value comes from the same code and supercells as its levels, with no dispersion forces. The rev-vdW-DF2 value comes from single points in VASP on r²SCAN's structures and spins, at each charge within 0.5 eV of the lowest in r²SCAN. HSE06's and rev-vdW-DF2's formation energies haven't been checked against measurements.", "r²SCAN": {"program": "VASP, shifted towards our DFT code", "charge": -1, "energy_eV": 6.71}, "HSE06": {"no_value": "It isn't settled in this method."}, "rev-vdW-DF2": {"program": "VASP, shifted towards our DFT code", "charge": -1, "energy_eV": 6.7}, "agreement": {"on_the_sign": "they agree", "spread_eV": 0.01, "spread_as_percent_of_the_mean_size": 0}}, "explaining_quantities": {"about": "These are for the first supercell, and the charges that came out stable, except those whose energy is only an estimate. Each functional relaxes from the last one's structure, and stops once it's predicted to gain under 8 meV more (16 in r²SCAN, after its first step), so distances may be a few hundredths of an Å off its own minimum, or still the last one's. One k-point can split bonds that should be equal, by as much as 6% for a soft centre in a narrow gap, and so a splitting of that size doesn't show a real distortion. A guest's move off its site may be false too. Orbitals are Kohn–Sham ones at the supercell's one k-point, which misses the band edges, and count from that functional's own valence-band top with no correction for the cell's charge, so they aren't transition levels. The nearest atoms needn't all be bonded.", "host_band_edges_on_r²SCAN's_structure_with_the_mean_potentials_aligned": {"r²SCAN": {"valence_band_top_eV": 0.0}, "HSE06": {"valence_band_top_eV": -0.71, "conduction_band_bottom_eV": 5.42}}, "host_static_permittivity_in_r²SCAN_principal_values": [7.6, 7.8, 7.8], "r²SCAN": {"moments_and_shares": "within VASP's atomic spheres", "nearest_atoms_of_the_replaced_atom_Å": {"N": [1.73, 1.74, 1.74, 1.75]}, "by_charge": {"+1": {"is_settled": false, "nearest_atoms_Å": {"N": [1.84, 1.88, 1.9, 2.03]}, "guest_off_its_site_Å": 0.31, "largest_move_of_a_host_atom_Å": 0.22, "the_cell's_moment_μB": 0, "highest_filled_orbital": {"eV": -0.12, "percent_on_the_guest": 4}, "lowest_empty_orbital": {"eV": 1.46, "percent_on_the_guest": 57}}, "0": {"is_settled": false, "nearest_atoms_Å": {"N": [1.88, 1.94, 1.97, 2.05]}, "guest_off_its_site_Å": 0.33, "largest_move_of_a_host_atom_Å": 0.32, "the_cell's_moment_μB": 1, "moment_on_the_guest_μB": 0.57, "highest_filled_orbital": {"eV": 1.21, "percent_on_the_guest": 55}, "lowest_empty_orbital": {"eV": 2.09, "percent_on_the_guest": 60}}, "-1": {"is_settled": false, "nearest_atoms_Å": {"N": [1.94, 2.0, 2.06, 2.07, 2.35]}, "guest_off_its_site_Å": 0.33, "largest_move_of_a_host_atom_Å": 0.39, "the_cell's_moment_μB": 2, "moment_on_the_guest_μB": 1.25, "highest_filled_orbital": {"eV": 1.87, "percent_on_the_guest": 58}, "lowest_empty_orbital": {"eV": 2.91, "percent_on_the_guest": 73}}, "-2": {"is_settled": false, "nearest_atoms_Å": {"N": [2.02, 2.09, 2.09, 2.14, 2.29]}, "guest_off_its_site_Å": 0.45, "largest_move_of_a_host_atom_Å": 0.59, "the_cell's_moment_μB": 1, "moment_on_the_guest_μB": 0.65, "highest_filled_orbital": {"eV": 2.55, "percent_on_the_guest": 74}, "lowest_empty_orbital": {"eV": 3.77, "percent_on_the_guest": 76}}, "-4": {"is_settled": false, "nearest_atoms_Å": {"N": [2.04, 2.13, 2.2, 2.29], "Si": [2.26, 2.48]}, "guest_off_its_site_Å": 0.69, "largest_move_of_a_host_atom_Å": 1.14, "the_cell's_moment_μB": 1, "moment_on_the_guest_μB": 0.71, "highest_filled_orbital": {"eV": 2.38, "percent_on_the_guest": 60}, "lowest_empty_orbital": {"eV": 3.65, "percent_on_the_guest": 74}}, "-5": {"is_settled": false, "nearest_atoms_Å": {"N": [2.08, 2.23, 2.28, 2.37], "Si": [2.22, 2.24]}, "guest_off_its_site_Å": 0.81, "largest_move_of_a_host_atom_Å": 1.26, "the_cell's_moment_μB": 0, "highest_filled_orbital": {"eV": 2.91, "percent_on_the_guest": 72}, "lowest_empty_orbital": {"eV": 5.71, "percent_on_the_guest": 22}}}}, "HSE06": {"moments_and_shares": "Hirshfeld's and Voronoi's, in our DFT code", "nearest_atoms_of_the_replaced_atom_Å": {"N": [1.73, 1.74, 1.74, 1.75]}, "by_charge": {"+1": {"is_settled": false, "nearest_atoms_Å": {"N": [1.81, 1.85, 1.88, 2.01]}, "guest_off_its_site_Å": 0.32, "largest_move_of_a_host_atom_Å": 0.24, "the_cell's_moment_μB": 0, "highest_filled_orbital": {"eV": -0.13, "percent_on_the_guest": 1}, "lowest_empty_orbital": {"eV": 2.53, "percent_on_the_guest": 42}}, "0": {"is_settled": false, "nearest_atoms_Å": {"N": [1.85, 1.93, 1.94, 2.03]}, "guest_off_its_site_Å": 0.34, "largest_move_of_a_host_atom_Å": 0.29, "the_cell's_moment_μB": 1, "moment_on_the_guest_μB": 0.56, "highest_filled_orbital": {"eV": 1.1, "percent_on_the_guest": 36}, "lowest_empty_orbital": {"eV": 3.19, "percent_on_the_guest": 45}}, "-1": {"is_settled": false, "nearest_atoms_Å": {"N": [1.92, 1.99, 2.04, 2.05, 2.32]}, "guest_off_its_site_Å": 0.33, "largest_move_of_a_host_atom_Å": 0.36, "the_cell's_moment_μB": 2, "moment_on_the_guest_μB": 1.25, "highest_filled_orbital": {"eV": 1.76, "percent_on_the_guest": 40}, "lowest_empty_orbital": {"eV": 4.09, "percent_on_the_guest": 56}}, "-2": {"is_settled": false, "nearest_atoms_Å": {"N": [2.0, 2.07, 2.08, 2.13, 2.27]}, "guest_off_its_site_Å": 0.43, "largest_move_of_a_host_atom_Å": 0.55, "the_cell's_moment_μB": 1, "moment_on_the_guest_μB": 0.68, "highest_filled_orbital": {"eV": 2.45, "percent_on_the_guest": 54}, "lowest_empty_orbital": {"eV": 5.02, "percent_on_the_guest": 56}}, "-4": {"is_settled": false, "nearest_atoms_Å": {"N": [2.05, 2.1, 2.19, 2.28], "Si": [2.24, 2.55]}, "guest_off_its_site_Å": 0.68, "largest_move_of_a_host_atom_Å": 1.12, "the_cell's_moment_μB": 1, "moment_on_the_guest_μB": 0.73, "highest_filled_orbital": {"eV": 2.5, "percent_on_the_guest": 45}, "lowest_empty_orbital": {"eV": 5.12, "percent_on_the_guest": 58}}, "-5": {"is_settled": false, "nearest_atoms_Å": {"N": [2.06, 2.21, 2.27, 2.36], "Si": [2.22, 2.23]}, "guest_off_its_site_Å": 0.8, "largest_move_of_a_host_atom_Å": 1.23, "the_cell's_moment_μB": 0, "highest_filled_orbital": {"eV": 2.92, "percent_on_the_guest": 46}, "lowest_empty_orbital": {"eV": 6.54, "percent_on_the_guest": 3}}}}, "DD-RSH-CAM": {"moments_and_shares": "Hirshfeld's and Voronoi's, in our DFT code", "nearest_atoms_of_the_replaced_atom_Å": {"N": [1.73, 1.74, 1.74, 1.75]}, "by_charge": {"+1": {"is_settled": false, "nearest_atoms_Å": {"N": [1.8, 1.84, 1.87, 2.01]}, "guest_off_its_site_Å": 0.32, "largest_move_of_a_host_atom_Å": 0.24, "the_cell's_moment_μB": 0, "highest_filled_orbital": {"eV": -0.14, "percent_on_the_guest": 1}, "lowest_empty_orbital": {"eV": 3.67, "percent_on_the_guest": 42}}, "0": {"is_settled": false, "nearest_atoms_Å": {"N": [1.84, 1.92, 1.94, 2.02]}, "guest_off_its_site_Å": 0.33, "largest_move_of_a_host_atom_Å": 0.29, "the_cell's_moment_μB": 1, "moment_on_the_guest_μB": 0.59, "highest_filled_orbital": {"eV": 0.88, "percent_on_the_guest": 30}, "lowest_empty_orbital": {"eV": 4.34, "percent_on_the_guest": 45}}, "-1": {"is_settled": false, "nearest_atoms_Å": {"N": [1.91, 2.0, 2.03, 2.05, 2.34]}, "guest_off_its_site_Å": 0.31, "largest_move_of_a_host_atom_Å": 0.35, "the_cell's_moment_μB": 2, "moment_on_the_guest_μB": 1.34, "highest_filled_orbital": {"eV": 1.47, "percent_on_the_guest": 35}, "lowest_empty_orbital": {"eV": 5.53, "percent_on_the_guest": 56}}, "-2": {"is_settled": false, "nearest_atoms_Å": {"N": [2.02, 2.05, 2.06, 2.1]}, "guest_off_its_site_Å": 0.15, "largest_move_of_a_host_atom_Å": 0.4, "the_cell's_moment_μB": 3, "moment_on_the_guest_μB": 2.2, "highest_filled_orbital": {"eV": 2.07, "percent_on_the_guest": 37}, "lowest_empty_orbital": {"eV": 6.57, "percent_on_the_guest": 56}}, "-4": {"is_settled": false, "nearest_atoms_Å": {"N": [2.07, 2.09, 2.25, 2.29], "Si": [2.23]}, "guest_off_its_site_Å": 0.65, "largest_move_of_a_host_atom_Å": 1.09, "the_cell's_moment_μB": 1, "moment_on_the_guest_μB": 0.86, "highest_filled_orbital": {"eV": 2.58, "percent_on_the_guest": 48}, "lowest_empty_orbital": {"eV": 6.98, "percent_on_the_guest": 58}}, "-5": {"is_settled": false, "nearest_atoms_Å": {"N": [2.05, 2.21, 2.3, 2.4], "Si": [2.21, 2.22]}, "guest_off_its_site_Å": 0.81, "largest_move_of_a_host_atom_Å": 1.23, "the_cell's_moment_μB": 0, "highest_filled_orbital": {"eV": 3.03, "percent_on_the_guest": 42}, "lowest_empty_orbital": {"eV": 7.67, "percent_on_the_guest": 2}}}}}, "structure": {"host": {"relaxed_in": "r²SCAN", "relaxed_by": "our DFT code", "cell": {"a": 7.753, "c": 5.62}, "sites": [["Si", "6c", 0.082, 0.5124, 0], ["Si", "6c", 0.0863, 0.8328, 0.2922], ["N", "2a", 0, 0, 0.2929], ["N", "2b", "1/3", "2/3", 0.9444], ["N", "6c", 0.0034, 0.6852, 0.0387], ["N", "6c", 0.0456, 0.3902, 0.2727]], "starting_structure": "a calculated one from the Materials Project"}, "defect_in_r²SCAN": {"supercell_vectors_Å": [[3.876, -6.714, 5.62], [-7.753, 0.0, 5.62], [-3.876, -6.714, -5.62]], "the_16_nearest_atoms_from_the_guest_by_charge_Å": {"+1, not settled": [["N", 1.22, 1.34, -0.31], ["N", -0.07, -0.71, 1.74], ["N", -0.66, -1.1, -1.41], ["N", -1.52, 1.33, 0.23], ["N", 2.08, -1.08, 0.19], ["Si", 1.41, -1.64, 1.73], ["Si", 2.75, 0.56, 0.03], ["Si", -0.56, -2.81, -1.17], ["Si", 0.85, 3.0, 0.06], ["Si", -1.28, -0.4, -2.87], ["Si", -1.47, 2.29, 1.66], ["Si", -2.46, 1.7, -1.15], ["Si", -1.29, -0.38, 2.92], ["N", -1.59, 1.27, -2.59], ["Si", 2.36, -2.17, -1.18], ["N", 0.04, 3.13, 1.57]], "0, not settled": [["N", 1.23, 1.37, -0.37], ["N", -0.77, -1.18, -1.34], ["N", -0.18, -0.9, 1.74], ["N", -1.54, 1.33, 0.23], ["N", 2.06, -1.12, 0.21], ["Si", 2.69, 0.54, 0.03], ["Si", 1.33, -1.69, 1.74], ["Si", 0.83, 2.97, 0.07], ["Si", -1.31, -0.47, -2.8], ["Si", -0.62, -2.85, -1.13], ["Si", -1.5, 2.24, 1.67], ["Si", -2.49, 1.66, -1.12], ["Si", -1.31, -0.46, 2.91], ["N", -1.63, 1.22, -2.56], ["Si", 2.31, -2.22, -1.14], ["N", 0.01, 3.09, 1.59]], "-1, not settled": [["N", 1.25, 1.37, -0.59], ["N", -0.18, -0.95, 1.75], ["N", -1.57, 1.32, 0.17], ["N", -0.69, -1.21, -1.53], ["N", 2.06, -1.12, 0.15], ["Si", 2.65, 0.55, -0.08], ["Si", 1.31, -1.68, 1.67], ["Si", 0.84, 2.92, -0.04], ["Si", -1.5, 2.23, 1.58], ["Si", -0.62, -2.84, -1.26], ["Si", -1.31, -0.47, 2.86], ["Si", -1.29, -0.48, -2.9], ["Si", -2.49, 1.65, -1.21], ["N", -1.64, 1.2, -2.66], ["Si", 2.29, -2.21, -1.21], ["N", 0.01, 3.08, 1.48]], "-2, not settled": [["N", 1.16, 1.39, -0.9], ["N", -0.41, -1.24, 1.63], ["N", -1.65, 1.29, 0.05], ["N", -0.76, -1.2, -1.61], ["N", 1.98, -1.15, 0.03], ["Si", 2.49, 0.55, -0.24], ["Si", 1.18, -1.72, 1.53], ["Si", 0.74, 2.86, -0.22], ["Si", -1.58, 2.19, 1.45], ["Si", -1.41, -0.54, 2.71], ["Si", -0.73, -2.83, -1.37], ["Si", -2.56, 1.62, -1.32], ["Si", -1.35, -0.51, -2.99], ["N", -0.07, 3.05, 1.34], ["Si", 2.18, -2.23, -1.33], ["N", -1.73, 1.18, -2.78]], "-4, not settled": [["N", 0.03, -1.58, 1.29], ["N", -1.26, 1.66, -0.43], ["N", 1.46, 1.35, -0.93], ["Si", -0.84, -0.24, 2.08], ["N", -0.21, -0.98, -2.06], ["Si", 1.72, -1.5, 0.98], ["Si", -1.14, 2.42, 1.02], ["N", 2.78, -1.07, -0.39], ["Si", 2.93, 0.65, -0.61], ["N", -1.34, 1.47, 2.44], ["Si", -0.22, -2.6, -1.87], ["Si", 1.15, 2.95, -0.62], ["N", -2.49, -0.93, 1.94], ["Si", -2.11, 1.88, -1.81], ["N", -1.04, -3.26, -0.49], ["N", 0.36, 3.31, 0.92]], "-5, not settled": [["N", -0.22, -1.62, 1.29], ["Si", 1.49, -1.4, 0.85], ["N", 1.3, 1.41, -1.13], ["Si", -1.02, -0.24, 1.98], ["N", -1.5, 1.64, -0.51], ["N", -0.4, -0.92, -2.14], ["Si", 2.74, 0.67, -0.72], ["Si", -1.32, 2.44, 0.91], ["N", 2.72, -1.05, -0.5], ["N", -1.53, 1.49, 2.33], ["Si", 0.98, 2.98, -0.74], ["Si", -0.41, -2.55, -1.95], ["N", -2.69, -0.91, 1.85], ["N", 0.18, 3.33, 0.79], ["N", -1.23, -3.23, -0.6], ["N", 2.48, -1.0, 2.28]]}}}, "notes": {"on all the methods": ["Charges from +1 to −5 were calculated, in a supercell of 84 atoms whose images lie 9.6 Å apart. There, at one mean-value k-point, away from Γ, VASP relaxed 183 defect structures with PBEsol, and then, with r²SCAN, the best at each charge that the defect held. A relaxation stops, often at its first step in the second functional, once it is predicted to gain under 4 meV more in the first or 8 meV in the second (16 after its first step), and that gain is counted. One that runs out of steps may have up to 50 meV left. The size correction (after Kumagai and Oba) uses a static permittivity of 7.6 to 7.8 by axis. Of the structures in PBEsol, 60 began from random distortions on the reported site, at charges of +1, 0, −1, −2, −3, −4 and −5. Where PBEsol left other forms near the best there, the lowest few were relaxed in r²SCAN too. Last, seven in PBEsol began from the best structure of a nearby charge. That stage found no clearly lower state that is counted. Since the first supercell's size can decide between close structures, one more of them, at a charge of −5, was relaxed in r²SCAN in a larger one too. No clearly lower state came of that. Each of two sites of Si had its own search through the charges. The numbers here are for the site Si1, on which the defect costs least in r²SCAN, to within 0.05 eV, at a charge of 0.", "The levels on the other site are only for information, and are from r²SCAN's energies in the first supercell, counted from HSE06's valence-band top.", "Only the nearest neighbours are listed, so longer bonds may be left out.", "An element's sites are numbered in the order in which the structure lists them.", "Every value leaves out spin–orbit coupling, which in r²SCAN hardly changes the host's gap.", "The host was relaxed with its symmetry kept. On a coarser k-mesh that both codes took, VASP's gap with the supercell's PAW files differs from our DFT code's in HSE06 by +0.006 eV (+0.1%), and in DD-RSH-CAM by +0.043 eV (+0.6%). The conduction-band bottom is set by our DFT code's gap, so depths below it from VASP's cells would change by as much against VASP's own.", "DD-RSH-CAM's share of exact exchange comes from the electronic permittivity in r²SCAN, and wasn't made self-consistent. Fitted to the screening in the random-phase approximation on r²SCAN's bands, its inverse range is 1.46 Å⁻¹.", "The search can still miss a lower structure. In 91 settled defects of a random sample, twelve further random starting structures at each charge that they held lowered the least energy at some Fermi level by over 0.1 eV in 11, in r²SCAN's first supercell. The median of those falls was 0.4 eV (17% of the gap), and the largest 1.9 eV. Counting unstable charges too, 27 of 424 states fell by over 0.1 eV. This record's values include no such further random structures.", "To scale any error here, 0.1 eV is 1.6% of this crystal's gap in HSE06. The tests and other runs of ours that the methods' notes cite mostly used earlier builds of the programs."], "on r²SCAN": ["Unless it is said below, a deep level stays put while those edges move, so its depth changes by that edge's shift.", "With r²SCAN, VASP also relaxed the states that are stable or nearly so in a larger supercell, of 168 atoms whose images lie 13.4 Å apart, and corrected them likewise. That changed their energies by −0.03 eV at +1, −0.03 eV at 0, −0.06 eV at −1, −0.09 eV at −2, +0.09 eV at −3, +0.04 eV at −4 and −0.08 eV at −5. The results include those changes, while the structures and the relaxation that follows a capture are the first cell's. Any other charge takes the change of the nearest one that was repeated. Counting from the valence-band top, the first cell alone gave (+1/0) at 1.82 eV; (0/−1) at 2.92 eV; (−1/−2) at 4.15 eV; (−2/−4) at 4.95 eV; (−4/−5) at 5.91 eV. Not all of that is settled. A still larger cell might move (−4/−5) by up to as much again, either way.", "At a charge of −1, with two unpaired electrons and 73% of the atoms' spin on one Rh, it has 5 N at 1.94 to 2.35 Å, where Si had 4 N at 1.74 Å, and lies 0.3 Å off the site. At a charge of −2, with one unpaired electron and 78% of the atoms' spin on one Rh, it has 5 N at 2.02 to 2.29 Å, where Si had 4 N at 1.74 Å, and lies 0.4 Å off the site. At a charge of 0, with one unpaired electron and 67% of the atoms' spin on one Rh, it has 4 N at 1.88 to 2.05 Å, where Si had 4 N at 1.74 Å, and lies 0.3 Å off the site. At a charge of +1, it has 4 N at 1.84 to 2.03 Å, where Si had 4 N at 1.74 Å, and lies 0.3 Å off the site. At a charge of −4, with one unpaired electron and 76% of the atoms' spin on one Rh, it has 4 N at 2.04 to 2.29 Å and 2 Si at 2.26 to 2.48 Å, where Si had 4 N at 1.74 Å, and lies 0.7 Å off the site, and one N atom has moved 1.1 Å away from the defect's site.", "At a charge of 0 the defect can capture an electron from the conduction-band bottom, which frees 3.25 eV. The atoms then move, by 1.4 amu^½ Å in mass-weighted distance, and give 0.69 eV to phonons, so the emission peaks at 2.56 eV. Of that relaxation, 0.23 eV is the correction for the cell's size, mostly for the ions' polarisation beyond it. The motion and its forces are only those within the cell. By the forces that set off that motion, the phonons' mean energy is 99 meV, and so the Huang–Rhys factor is 6.9. That makes the band 0.61 eV wide at half its height in the cold, and 0.63 eV at 300 K. The two states' parabolas cross 2.4 eV up, which is the classical barrier to capture without light. Any error in HSE06's gap passes into these energies. Stiff modes rule the phonons' mean energy, so the Huang–Rhys factor is a lower bound. This isn't the light of a transition within Rh's own d or f shells, which wasn't calculated. The electron is taken from its band's edge, though by this method it first traps itself in this crystal, by 0.35 eV, which would lower the zero-phonon line by as much. In our tests of an earlier version of this method in GaN, emission peaks were 0.15 to 0.9 eV too low, or 4 to 26% of its gap.", "Where Rh has a partly filled d or f shell, its levels are less sure, since r²SCAN misplaces such a shell. The spin isn't settled, since in the first supercell, with no unpaired electrons the charge of −1 lies only about 0.15 eV higher than with two; and with three unpaired electrons the charge of −2 lies only about 0.02 eV higher than with one. At a charge of −5 the correction for the cell's size is 5.7 eV. It takes the charge as a point, and hasn't been tested here at so high a charge, so what rests on that state is less sure than usual.", "The closed shell at a charge of −3 came out unstable beside a stable open one, from whose structure it may not have been started. So a lower form or spin of it may have been missed, and its energy and levels aren't settled.", "These numbers aren't settled, and are only for information. The charges that came out stable are +1, 0, −1, −2, −4 and −5. With the Fermi level at the valence-band top, the formation energy came out at 17.81 eV at a charge of −3. Counted from the valence-band top, the runs put the level (−2/−4) at 5.01 eV.", "N₂ is taken as no richer than at 1000 K and 1 bar, and all else is at 0 K. With the Fermi level less than 0.46 eV below the conduction-band bottom its energy is below zero, so it would form until it had pushed the Fermi level back.", "The size correction reaches 5.7 eV in the first supercell, so the energy at a charge of −3, −4 and −5 is less sure. By this method, the last electron at a charge of −5 is bound hardly more deeply, if at all, than one that traps itself in the perfect crystal, which gains 0.35 eV with its self-interaction avoided. So it may belong or pass to the host, and that charge may not be stable. Its structure at a charge of −3 and −5 isn't described here, and may differ by bonds that are broken or made. HSE06 often makes so wide a gap too narrow, by a few tenths of an eV or, in the widest, by over 2 eV, so levels may lie further from one edge or both than is given, and one just inside the true gap may be missed. The edges' error also passes into the formation energies of charged states, and of those with a shallow or localised carrier.", "The chemical potentials rest on energies at 0 K in r²SCAN, by our DFT code, of the elements, the host and any competing phases, each relaxed within its symmetry and searched for lower magnetic states in small cells. Those phases were picked from lists of known and predicted crystals by earlier calculations and learned potentials' estimates, so one may have been missed. Unmeasured cells that seem to be only the host with a little of the guest weren't counted.", "The potentials depend on a compound of which our lists have no measured structure. If it isn't really so stable, the defect would usually cost less."], "on HSE06": ["Our DFT code then relaxed the perfect cell and twelve of the defect's structures in HSE06, on the same lattice. The perfect cell's atoms moved by up to 0.01 Å, which gained 0.01 eV, and the defect's structures were given the same moves beforehand. The valence-band top and the gap of 6.13 eV are HSE06's by our DFT code for the crystal's own cell, whose atoms were relaxed likewise, but on a k-mesh and with its symmetry kept. That hardly changed the gap.", "The study in r²SCAN has these doubts. The closed shell at a charge of −3 came out unstable beside a stable open one, from whose structure it may not have been started. So a lower form or spin of it may have been missed, and its energy and levels aren't settled. The hybrid started only from its structures and what those became in the other hybrid, so a level beside a charge of −3 isn't settled here either.", "At each structure's end our DFT code searched for a lower electronic state, with the net spin free. The atoms were held in that search, so it can miss a state that is lower only once they have moved. For the states that count it found none more than 0.03 eV lower.", "At a charge of −2 the defect was also relaxed from the structure and spin that it has in DD-RSH-CAM, which gave no clearly lower state that it holds tightly. At a charge of −3 the defect was also relaxed from the structure and spin that it has in DD-RSH-CAM, which gave no clearly lower state that it holds tightly.", "With r²SCAN, VASP also relaxed the states that are stable or nearly so in a larger supercell, of 168 atoms whose images lie 13.4 Å apart, and corrected them likewise. That changed their energies by −0.03 eV at +1, −0.03 eV at 0, −0.06 eV at −1, −0.09 eV at −2, +0.09 eV at −3, +0.04 eV at −4 and −0.08 eV at −5. HSE06 wasn't run in that cell, and its energies at those charges are given the same changes. A still larger cell might move a level by up to as much again, either way. Any other charge takes the change of the nearest one that was repeated.", "As the Fermi level rises through the gap, the defect's charge seems to go from +1 to 0, then −1, then −2, then −4, then −5. (+1/0) lies 1.55 eV above the valence-band top and 4.58 eV below the conduction-band bottom. (0/−1) lies 2.62 eV above the valence-band top and 3.51 eV below the conduction-band bottom. (−1/−2) lies 3.90 eV above the valence-band top and 2.23 eV below the conduction-band bottom. (−2/−4) isn't settled, and came out 5.01 eV above the valence-band top and 1.12 eV below the conduction-band bottom. It takes more than one electron at once (negative U), and there the charge −3 lies 0.19 eV higher. (−4/−5) lies 5.66 eV above the valence-band top and 0.48 eV below the conduction-band bottom.", "Counting from the valence-band top, the study from r²SCAN's energies, in the same gap, has (+1/0) at 1.83 eV; (0/−1) at 2.89 eV; (−1/−2) at 4.12 eV; (−2/−4) at 5.01 eV; (−4/−5) at 5.78 eV. Not all of that study's levels are settled.", "At a charge of −1, with two unpaired electrons and 63% of the atoms' spin on one Rh, it has 5 N at 1.92 to 2.32 Å, where Si had 4 N at 1.74 Å, and lies 0.3 Å off the site. At a charge of 0, with one unpaired electron and 56% of the atoms' spin on one Rh, it has 4 N at 1.85 to 2.03 Å, where Si had 4 N at 1.74 Å, and lies 0.3 Å off the site. At a charge of −2, with one unpaired electron and 68% of the atoms' spin on one Rh, it has 5 N at 2.00 to 2.27 Å, where Si had 4 N at 1.74 Å, and lies 0.4 Å off the site. At a charge of +1, it has 4 N at 1.81 to 2.01 Å, where Si had 4 N at 1.74 Å, and lies 0.3 Å off the site. At a charge of −4, with one unpaired electron and 72% of the atoms' spin on one Rh, it has 4 N at 2.05 to 2.28 Å and 1 Si at 2.24 Å, where Si had 4 N at 1.74 Å, and lies 0.7 Å off the site, and one N atom has moved 1.1 Å away from the defect's site.", "The defect's own relaxation in HSE06 gained 0.05 eV at +1, 0.04 eV at 0, 0.03 eV at −1, 0.03 eV at −2, 0.02 eV at −3, 0.03 eV at −4 and 0.02 eV at −5.", "At a charge of 0 the defect can capture an electron from the conduction-band bottom, which frees 3.51 eV. The atoms then move, by 1.4 amu^½ Å in mass-weighted distance, and give 0.79 eV to phonons, so the emission peaks at 2.72 eV. Of that relaxation, 0.24 eV is the correction for the cell's size, mostly for the ions' polarisation beyond it. The motion and its forces are only those within the cell. By the forces that set off that motion, the phonons' mean energy is 103 meV, and so the Huang–Rhys factor is 7.7. That makes the band 0.67 eV wide at half its height in the cold, and 0.69 eV at 300 K. The two states' parabolas cross 2.3 eV up, which is the classical barrier to capture without light. Any error in HSE06's gap passes into these energies. Stiff modes rule the phonons' mean energy, so the Huang–Rhys factor is a lower bound. This isn't the light of a transition within Rh's own d or f shells, which wasn't calculated. This hybrid's light, as it's calculated here, wasn't checked against measurement.", "Where Rh has a partly filled d or f shell, its levels are less sure, since its starting structures and spins come from semilocal functionals, and a hybrid too can misplace such a shell. At a charge of −5 the correction for the cell's size is 5.9 eV. It takes the charge as a point, and hasn't been tested here at so high a charge, so what rests on that state is less sure than usual.", "In the study in r²SCAN, the last electron at a charge of −5 is bound hardly more deeply, if at all, than one that traps itself in the perfect crystal, which gains 0.35 eV with its self-interaction avoided. So it may belong or pass to the host, and that charge may not be stable. HSE06 often makes so wide a gap too narrow, by a few tenths of an eV or, in the widest, by over 2 eV, so levels may lie further from one edge or both than is given, and one just inside the true gap may be missed."], "on DD-RSH-CAM": ["Our DFT code then relaxed the perfect cell and eleven of the defect's structures in DD-RSH-CAM, on the same lattice. The perfect cell's atoms moved by up to 0.02 Å, which gained 0.04 eV, and the defect's structures were given the same moves beforehand. The valence-band top and the gap of 7.26 eV are DD-RSH-CAM's by our DFT code for the crystal's own cell, whose atoms were relaxed likewise, but on a k-mesh and with its symmetry kept. That widened the gap by 0.02 eV. DD-RSH-CAM's share of exact exchange falls from 100% at short range to 25% at long range, which is the inverse of the crystal's electronic permittivity, and is half way between at 0.3 Å.", "The study in r²SCAN has these doubts. The closed shell at a charge of −3 came out unstable beside a stable open one, from whose structure it may not have been started. So a lower form or spin of it may have been missed, and its energy and levels aren't settled. The hybrid started only from its structures and what those became in the other hybrid, so a level beside a charge of −3 isn't settled here either.", "At each structure's end our DFT code searched for a lower electronic state, with the net spin free. The atoms were held in that search, so it can miss a state that is lower only once they have moved. For the states that count it found none more than 0.03 eV lower.", "At a charge of −3 the defect was also relaxed from the structure and spin that it has in HSE06, which gave no clearly lower state that it holds tightly.", "With r²SCAN, VASP also relaxed the states that are stable or nearly so in a larger supercell, of 168 atoms whose images lie 13.4 Å apart, and corrected them likewise. That changed their energies by −0.03 eV at +1, −0.03 eV at 0, −0.06 eV at −1, −0.09 eV at −2, +0.09 eV at −3, +0.04 eV at −4 and −0.08 eV at −5. DD-RSH-CAM wasn't run in that cell, and its energies at those charges are given the same changes. A still larger cell might move a level by up to as much again, either way. Any other charge takes the change of the nearest one that was repeated.", "As the Fermi level rises through the gap, the defect's charge seems to go from +1 to 0, then −1, then −2, then −4, then −5. (+1/0) lies 1.96 eV above the valence-band top and 5.30 eV below the conduction-band bottom. (0/−1) lies 3.01 eV above the valence-band top and 4.25 eV below the conduction-band bottom. (−1/−2) lies 4.23 eV above the valence-band top and 3.03 eV below the conduction-band bottom. (−2/−4) isn't settled, and came out 5.98 eV above the valence-band top and 1.28 eV below the conduction-band bottom. It takes more than one electron at once (negative U), and there the charge −3 lies 0.40 eV higher. (−4/−5) lies 6.64 eV above the valence-band top and 0.62 eV below the conduction-band bottom.", "Counting from the valence-band top, the study from r²SCAN's energies, in HSE06's gap of 6.1 eV, has (+1/0) at 1.83 eV; (0/−1) at 2.89 eV; (−1/−2) at 4.12 eV; (−2/−4) at 5.01 eV; (−4/−5) at 5.78 eV. That puts (+1/0) 4.31 eV, (0/−1) 3.25 eV, (−1/−2) 2.01 eV, (−2/−4) 1.12 eV and (−4/−5) 0.36 eV below HSE06's conduction-band bottom. Not all of that study's levels are settled.", "At a charge of −1, with two unpaired electrons and 67% of the atoms' spin on one Rh, it has 4 N at 1.91 to 2.05 Å, where Si had 4 N at 1.74 Å, and lies 0.3 Å off the site. At a charge of 0, with one unpaired electron and 59% of the atoms' spin on one Rh, it has 4 N at 1.84 to 2.02 Å, where Si had 4 N at 1.74 Å, and lies 0.3 Å off the site. At a charge of −2, with three unpaired electrons and 73% of the atoms' spin on one Rh, it has 4 N at 2.02 to 2.10 Å, where Si had 4 N at 1.74 Å. At a charge of +1, it has 4 N at 1.80 to 2.01 Å, where Si had 4 N at 1.74 Å, and lies 0.3 Å off the site. At a charge of −4, with one unpaired electron and 80% of the atoms' spin on one Rh, it has 4 N at 2.07 to 2.29 Å and 1 Si at 2.23 Å, where Si had 4 N at 1.74 Å, and lies 0.7 Å off the site, and one N atom has moved 1.1 Å away from the defect's site.", "The defect's own relaxation in DD-RSH-CAM gained 0.08 eV at +1, 0.05 eV at 0, 0.04 eV at −1, 0.03 eV at −2, 0.11 eV at −3, 0.12 eV at −4 and 0.05 eV at −5.", "At a charge of −2 the defect can capture a hole from the valence-band top, which frees 4.23 eV. The atoms then move, by 3.2 amu^½ Å in mass-weighted distance, and give 1.01 eV to phonons, so the emission peaks at 3.22 eV. Of that relaxation, 0.23 eV is the correction for the cell's size, mostly for the ions' polarisation beyond it. The motion and its forces are only those within the cell. By the forces that set off that motion, the phonons' mean energy is 84 meV, and so the Huang–Rhys factor is 12. That makes the band 0.69 eV wide at half its height in the cold, and 0.71 eV at 300 K. The two states' parabolas cross 2.6 eV up, which is the classical barrier to capture without light. Any error in DD-RSH-CAM's gap passes into these energies. Stiff modes rule the phonons' mean energy, so the Huang–Rhys factor is a lower bound. This isn't the light of a transition within Rh's own d or f shells, which wasn't calculated. This hybrid's light, as it's calculated here, wasn't checked against measurement.", "Where Rh has a partly filled d or f shell, its levels are less sure, since its starting structures and spins come from semilocal functionals, and a hybrid too can misplace such a shell. At a charge of −5 the correction for the cell's size is 5.9 eV. It takes the charge as a point, and hasn't been tested here at so high a charge, so what rests on that state is less sure than usual.", "In the study in r²SCAN, the last electron at a charge of −5 is bound hardly more deeply, if at all, than one that traps itself in the perfect crystal, which gains 0.35 eV with its self-interaction avoided. So it may belong or pass to the host, and that charge may not be stable."]}, "run_times": ["HSE06 single point, with a search for lower states, in our DFT code, 2 runs (84 atoms): 182 to 328 s each on 8 vCPUs (AMD EPYC).", "HSE06 relaxation, with a search for lower states, in our DFT code, 13 runs (84 atoms): 106 to 1,844 s each on 8 vCPUs (AMD EPYC, Intel Xeon).", "HSE06 band edges of the host in our DFT code (28 atoms): 16 s on 16 vCPUs (AMD EPYC).", "HSE06 relaxation of the host's own cell in our DFT code (28 atoms): 45 s on 8 vCPUs (AMD EPYC).", "HSE06 band edges of the host in our DFT code (28 atoms): 135 s on 8 vCPUs (Intel Xeon).", "DD-RSH-CAM single point, with a search for lower states, in our DFT code, 2 runs (84 atoms): 237 to 1,028 s each on 8 vCPUs (AMD EPYC, Intel Xeon).", "DD-RSH-CAM relaxation, with a search for lower states, in our DFT code, 12 runs (84 atoms): 117 to 3,809 s each on 8 vCPUs (AMD EPYC, Intel Xeon).", "DD-RSH-CAM band edges of the host in our DFT code (28 atoms): 34 s on 16 vCPUs (AMD EPYC).", "DD-RSH-CAM relaxation of the host's own cell in our DFT code (28 atoms): 90 s on 8 vCPUs (AMD EPYC).", "DD-RSH-CAM band edges of the host in our DFT code (28 atoms): 92 s on 8 vCPUs (AMD EPYC).", "HSE06 single point of a reference in our DFT code, 2 runs (1 to 2 atoms): 13 to 35 s each on 8 vCPUs (AMD EPYC).", "r²SCAN single point, with a search for lower states, in our DFT code, 7 runs (84 atoms): 33 to 200 s each on 8 vCPUs (AMD EPYC, Intel Xeon).", "r²SCAN single point of a reference in our DFT code, 2 runs (1 to 2 atoms): 3 to 5 s each on 8 vCPUs (AMD EPYC, Intel Xeon).", "G₀W₀ of the host in our DFT code (28 atoms): 11 s on 16 vCPUs (AMD EPYC).", "G₀W₀ of a doped supercell in our DFT code, 3 runs (84 atoms): 91 to 121 s each on 16 vCPUs (Intel Xeon)."]}